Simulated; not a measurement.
{"formula": "Cs2Mn(SO4)2·6H2O", "space_group": "P2_1/c", "property": "surface energy and band edges", "of": {"face": "(1 0 -2)", "termination": "H, with H at 0.25 Å and H at 0.62 Å beneath it as cut"}, "method": {"name": "r²SCAN+U (U = 1.7 eV on Mn) on a slab, with HSE06 for the band edges that are marked so", "program": "dft", "known_error": "Magnets with a gap are untested, and on ten faces of other crystals ionisation energies were on average 0.8 eV too low in r²SCAN and 0.4 eV off in HSE06, and up to 1.7 and 1.1 too low. No slab in those tests had a U."}, "notes": ["The slab was started in the crystal's magnetic order, and no other was tried at the face.", "The band edges are the crystal's own, and leave out the face's states in the gap.", "The moments are sizes, for each element's outermost atoms, however deep those lie. Each is within a sphere whose radius is about 0.4 of its atom's shortest bond, so a change in that bond at the face changes the value by that alone.", "The cut isn't flat, but goes round some atoms.", "The cut breaks 6.9 Cs–O (3.14 to 3.35 Å) bonds per nm², besides 6.9 H···O (1.72 to 1.80 Å) hydrogen bonds, for the two new faces together.", "With a U, the d or f electrons at a face may have several states, and no other was sought.", "The slab is bare and stoichiometric. A learned potential (PET-OMat) chose its cut and starting positions, from which r²SCAN+U relaxed it, with its middle held. A reconstruction may have been missed.", "The remaining notes are on the crystal's structure and ground state.", "In our tests on oxides of divalent Mn or Ni, the gap in r²SCAN with a U was mostly too narrow, by up to 1.8 eV.", "r²SCAN+U can choose the wrong magnetic order, or give one to a crystal that really has none."], "caution": "Some of these results are doubtful; see the notes after them.", "structure": {"cell": {"a": 6.389, "b": 12.954, "c": 9.385, "beta": 107.09}, "sites": [["Cs", "4e", 0.3546, 0.1439, 0.6327], ["Mn", "2a", 0, 0, 0], ["H", "4e", 0.025, 0.6869, 0.6576], ["H", "4e", 0.0796, 0.6012, 0.7814], ["H", "4e", 0.0897, 0.1314, 0.2425], ["H", "4e", 0.3209, 0.1026, 0.2188], ["H", "4e", 0.3182, 0.6439, 0.5206], ["H", "4e", 0.3444, 0.5659, 0.4015], ["S", "4e", 0.2615, 0.6442, 0.1023], ["O", "4e", 0.0008, 0.1139, 0.8237], ["O", "4e", 0.0614, 0.681, 0.1374], ["O", "4e", 0.1647, 0.1148, 0.1682], ["O", "4e", 0.2012, 0.5783, 0.968], ["O", "4e", 0.3041, 0.5702, 0.4944], ["O", "4e", 0.3983, 0.5825, 0.2299], ["O", "4e", 0.3917, 0.7339, 0.0797]], "relaxed_in": "r²SCAN+U (U = 1.7 eV on Mn)", "starting_structure": "a measured one from the Crystallography Open Database", "slab": {"atoms": 310, "thickness_A": 21.3, "surface_cell": {"a": 12.95, "b": 13.45, "gamma": 90.0}}}, "values": {"surface_energy_J_per_m2": 0.21, "ionisation_energy_eV": 5.11, "electron_affinity_eV": 0.8, "ionisation_energy_hse06_eV": 5.88, "electron_affinity_hse06_eV": 0.46, "gap_at_face_eV": 4.19, "empty_surface_states_below_conduction_bottom_eV": 0.12, "tensile_surface_stress_averaged_over_directions_N_per_m": 0.3, "outer_atoms_move_out_from_slab_middle_A": {"H": -1.09}, "moment_within_spheres_of_topmost_atoms_μB": {"Mn": 4.27}, "their_moment_within_spheres_in_the_crystal_μB": {"Mn": 4.29}}, "ground_state": {"method": "r²SCAN+U", "program": "dft", "energy_above_hull_meV_per_atom": 0, "magnetic_order": "ferromagnetic", "kind_of_order_is_decided_in_this_method": false}, "notes_on_the_results": {"notes": ["Relaxing moves H atoms by up to 1.7 Å, so the values are of a face that has rearranged, and may no longer end as it was cut.", "The lowest of the face's empty states lies only 0.92 eV under the vacuum level, and so may reach well outside the face.", "The remaining notes are on the crystal's structure and ground state.", "The magnetic order is undecided, since the lowest states are too close to rank with confidence.", "The gap depends on the order: in r²SCAN+U and on the same k-points, another state, with opposed spins and no net moment, has a gap that is 0.07 eV wider."]}, "run_times": {"this_property": ["The learned potential PET-OMat, first guess at the structure, which DFT may not use (62 atoms): 19 s on 4 vCPUs (Intel Xeon).", "The learned potential PET-OMat, screening and relaxations of candidate slabs, 5 runs: from 8 s (at most 96 atoms) to 21 min (at most 200 atoms, 13 faces) on 16 vCPUs (Intel Xeon), summing to 30 min.", "r²SCAN+U relaxation in a fixed cell, 5 runs (spin-polarised, cell with vacuum): from 1.8 min (62 atoms, 6 k-points, 9 steps) to 12 min (310 atoms, 4 k-points, 6 steps) on 16 vCPUs (Intel Xeon), summing to 34 min.", "r²SCAN+U single point, 10 runs (spin-polarised): from 19 s (62 atoms, 24 k-points) to 7.8 min (310 atoms, 4 k-points, cell with vacuum) on 16 vCPUs, summing to 21 min.", "r²SCAN+U single point with band energies, 4 runs (spin-polarised): from 24 s (62 atoms, 8 k-points, bands at 1 k-point) to 19 min (310 atoms, 4 k-points, bands at 12 k-points, cell with vacuum) on 16 vCPUs (Intel Xeon), summing to 26 min.", "HSE06 single point (62 atoms, 8 k-points, spin-polarised): 37 s on 32 vCPUs (Intel Xeon).", "HSE06 single point, 2 runs (spin-polarised, cell with vacuum): 2.5 min (62 atoms, 4 k-points) and 7.0 min (186 atoms, 1 k-point) on 16 vCPUs (Intel Xeon).", "Together these used 32 vCPU-hours.", "These runs were for 3 cuts of its faces together."]}}